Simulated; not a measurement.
{"formula": "Au2ZrGa", "space_group": "Fm-3m", "property": "Mössbauer parameters", "of": {"nucleus": "197Au"}, "method": {"name": "r²SCAN", "program": "dft", "known_error": "In our tests on ten salts, and no alloy, its splittings missed the measured ones by 0.4 mm/s on average, and by as much where they were small."}, "notes": ["The parameters are for atoms at rest. They are calculated with harder PAW data than usual. Velocities are for the γ ray of 77.3 keV.", "The line was fitted to shifts from −1.47 to +2.45 mm/s, so one outside that range may be further off.", "The values leave out spin–orbit coupling."], "structure": {"cell": {"a": 6.619}, "sites": [["Au", "8c", 0.25, 0.25, 0.25], ["Zr", "4a", 0, 0, 0], ["Ga", "4b", 0.5, 0.5, 0.5]], "relaxed_in": "r²SCAN", "starting_structure": "a calculated one from the Alexandria database"}, "values": {"sites": {"Au": {"isomer_shift_mm_per_s": null, "quadrupole_splitting_mm_per_s": 0}}}, "ground_state": {"method": "r²SCAN", "program": "dft", "energy_above_hull_meV_per_atom": 95, "magnetic_order": "none"}, "notes_on_the_results": {"notes": ["At Au the isomer shift comes out as +4.55 mm/s.", "By Löwdin's projections, Au's d orbitals hold 9.57 electrons. These counts move charge from anions to cations, so they compare only between sites with like neighbours, and to about 0.03 electron.", "The isomer shift is against a source in Pt, from the density at the nucleus by a straight line that is fitted to the measured shifts of 12 sites. It misses those by nearly a fifth of their range, so the shift isn't given as a value."]}, "run_times": {"this_property": ["r²SCAN single point with electric field gradients, 2 runs (4 atoms, 800 eV cutoff): 38 s (5,488 k-points) and 87 s (24×24×24 k-mesh) on 4 vCPUs (Intel Xeon).", "r²SCAN single point (4 atoms, 14×14×14 k-mesh): 16 s on 4 vCPUs (Intel Xeon).", "Together these used 9.4 vCPU-minutes."]}}